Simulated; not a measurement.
{"property": "migration barrier of a dopant or an impurity", "host": "Si2N2O", "host_structure": "orthorhombic", "guest": "Sb", "defect": "interstitial Sb", "charge": 1, "unpaired_electrons": 0, "choice_of_charge": "A rough first look in r²SCAN tried the charges +5, +3, +1 and −1, and set aside +5, for which it had no lowest form that held its carriers. This one was taken as the lowest of the rest over part of the gap. It needn't be the stable one at a given Fermi level.", "definition": "The highest point of the lowest path that was found on which the guest can travel without end in at least one direction, counted from the defect's lowest form (a form is a relaxed local minimum), at a fixed charge and spin. As for diffusion in equilibrium, the path needn't pass through that form, though a guest that starts there has to get out of it first. The guest may take a host atom's site while that atom stays beside it (within 3.3 Å for the lowest form, unless the path has a lower one, and about 4.7 Å on the way, or 0.3 Å more in the larger cell). It leaves out the energy to form the defect, and any trapping at others.", "method": "Plane-wave PAW DFT in our DFT code, on the host's r²SCAN lattice, with the supercell fixed and all atoms free. Forms were relaxed from many starts and joined by climbing-image elastic bands, in r²SCAN at 420 eV, in 80 sites with one mean-value k-point. The search then went on from its low forms and hops in 240 sites with the Γ point. In all it took 146 relaxations and 117 bands in r²SCAN. r²SCAN's barrier is from single points on the deciding structures, at 520 eV with one mean-value k-point. HSE06's adds to each of those the change from r²SCAN to HSE06 in the 80-site cell, where both relaxed the forms and the bands. HSE06 had no search of its own. The barrier has no spin polarisation. Single points at 420 eV, with the searches' k-points, then tested the lowest form and the highest saddle against r²SCAN's triplet and, if that lay under 2.5 eV above, against a start with opposite spins. Warnings about magnetism can come from those. A charged cell has a uniform background, and no correction, which would nearly cancel in a barrier. There is no zero-point, thermal, spin–orbit or added dispersion term.", "known_errors": "Against measured barriers of interstitials, r²SCAN missed 13 in covalent semiconductors, mostly silicon, by 0.11 eV on average (at worst 0.75 too low); 5 of H, Li and He in TiO₂, SnO₂ and In₂O₃ by 0.42 eV on average (at worst 1.15 too low); and 10 loosely measured ones, most in nitrides, by 0.43 eV on average (at worst 1.15 too low). HSE06 did about as well. None was of a halogen or in HfO₂, ZrO₂ or Al₂O₃, and a measured barrier can include trapping or be along a harder direction. The search can miss a lower form or path. A second one, with other random starts and twice the effort, moved 3 of 97 barriers by over 0.1 eV. VASP, on the same structures, came within 0.02 eV of 18 r²SCAN barriers of closed-shell defects in hosts with a gap, on average, and 0.11 at worst.", "migration_barrier_eV": {"r2SCAN": 1.0, "HSE06": 1.01}, "r2SCAN_barrier_is_for_travel": "along [0 0 1]", "directions": {"about": "These are r²SCAN's as relaxed, and those by extent count from form A. Directions and planes are in the conventional cell, and stand for their equivalents, which together may span more dimensions than one path does. All but the lowest had a lighter search, and so are upper bounds.", "r2SCAN_barriers_by_extent_of_travel_eV": {"along [0 0 1]": 1.0}}, "path": {"about": "Structures and energies here are r²SCAN's as relaxed, before the final single points, and energies count from form A. A letter stands for all of a form's copies by symmetry, and a hop may be taken either way. Up to five of the lowest forms are listed, with those on the path. Other atoms than those named may lie well off their sites.", "forms": {"A": {"r2SCAN_energy_eV": 0.0, "is": "Sb between the sites. Nearest to the guest are 1 O at 2.28 Å and 4 N at 2.56 to 2.61 Å."}, "B": {"r2SCAN_energy_eV": 0.77, "is": "Sb between the sites. Nearest to the guest are 2 N at 2.35 Å, 2 O at 2.68 to 2.84 Å and 2 N at 2.85 Å."}, "C": {"r2SCAN_energy_eV": 0.96, "is": "Sb between the sites. Nearest to the guest are 2 O at 2.30 to 2.34 Å, 1 N at 2.52 Å, 2 Si at 2.75 to 2.86 Å and 1 N at 2.87 Å."}, "D": {"r2SCAN_energy_eV": 1.93, "is": "Sb between the sites. Nearest to the guest are 1 O at 1.99 Å and 1 Si at 2.45 Å."}, "E": {"r2SCAN_energy_eV": 2.42, "is": "Sb between the sites. Nearest to the guest are 2 N at 2.03 to 2.04 Å, 1 N at 2.43 Å and 1 O at 2.48 Å."}}, "hops": [{"hop": 1, "between": ["A", "C"], "largest_moves": "Sb by 1.8 Å", "r2SCAN_energies_along_it_eV": [0.0, 0.36, 0.72, 1.0, 0.96], "is_the_highest": true}, {"hop": 2, "between": ["A", "C"], "largest_moves": "Sb by 0.9 Å", "r2SCAN_energies_along_it_eV": [0.0, 0.15, 0.65, 0.99, 0.96]}], "a_sequence_of_hops_that_repeats": [1, 2], "at_the_highest_saddle": "Nearest to the guest are 2 O at 2.29 to 2.35 Å, 3 N at 2.68 to 2.85 Å and 1 Si at 2.74 Å."}, "r2SCAN_as_relaxed_by_sites_in_the_supercell_eV": {"80": 1.1, "240": 1.0, "80, for the larger cell's form and saddle": 1.1}, "structures": {"about": "The cells are the host's r²SCAN ones. The atoms are those within 4.5 Å of the guest, in Å from it, as r²SCAN relaxed them. The saddle needn't lie beside the lowest form.", "space_group": "Cmc2_1 (36)", "conventional_cell_ang": [[8.884, 0.0, 0.0], [0.0, 5.501, 0.0], [0.0, 0.0, 4.856]], "supercell_ang": [[8.884, 11.003, 0.0], [8.884, -11.003, 0.0], [8.884, 0.0, -14.568]], "lowest_form": ["Sb 0.00 0.00 0.00", "O 0.00 2.26 0.32", "N -1.91 -1.70 -0.19", "N 1.91 -1.70 -0.20", "N -2.39 1.02 -0.14", "N 2.39 1.02 -0.14", "O 0.00 -1.63 -2.37", "Si -1.63 2.40 0.63", "Si -1.57 -1.62 -1.93", "Si 1.64 2.40 0.63", "Si 1.58 -1.62 -1.93", "Si -2.89 -0.48 0.62", "Si 2.89 -0.48 0.62", "O 0.00 -1.28 2.92", "N -2.52 -0.34 2.29", "N 2.52 -0.34 2.29", "O 0.00 -3.52 0.35", "Si -2.82 1.18 -1.84", "Si 2.83 1.18 -1.84", "N -2.47 -0.33 -2.61", "N 2.47 -0.33 -2.61", "Si -1.57 -3.24 0.60", "Si 1.58 -3.24 0.60", "Si -1.58 -1.57 3.06", "Si 1.58 -1.57 3.06", "N -1.95 2.44 2.29", "N 1.96 2.44 2.29", "N -1.92 2.43 -2.59", "N 1.92 2.43 -2.59", "N -1.95 -3.06 2.26", "N 1.95 -3.06 2.26", "N -2.03 3.83 -0.17", "N 2.03 3.83 -0.17", "Si -2.88 1.19 3.04", "Si 2.88 1.19 3.04"], "highest_saddle": ["Sb 0.00 0.00 0.00", "O 0.01 -1.39 1.82", "O -0.13 2.17 -0.90", "N -2.38 -0.33 1.19", "Si 1.50 2.27 -0.38", "N 1.90 -1.73 -1.14", "N 2.41 0.99 -1.16", "N 2.56 -0.41 1.30", "Si -1.74 2.36 -0.50", "Si 2.91 -0.51 -0.40", "N -2.58 1.03 -1.20", "Si -2.95 -0.52 -0.47", "Si -1.62 -1.67 2.03", "Si 1.65 -1.67 2.07", "N -2.20 -1.84 -1.27", "O -0.08 -1.31 -3.05", "N -2.00 2.42 1.20", "N 1.95 2.43 1.27", "O -0.07 -3.49 -0.65", "Si 1.50 -1.61 -2.85", "Si 1.51 -3.27 -0.40", "Si -2.88 1.16 1.98", "Si 2.85 1.16 2.03", "Si -1.68 -3.27 -0.46", "Si -1.67 -1.63 -2.88", "N 1.93 -3.14 1.26", "N -2.01 -3.12 1.23", "Si 2.80 1.15 -2.85", "Si -2.93 1.16 -2.89", "N 2.43 -0.36 -3.59", "N 1.91 3.76 -1.16", "N -2.55 -0.35 -3.63"]}, "warnings_in_any_run_including_those_set_aside": {"cutoff_below_recommended": "The cutoff of 420 eV is below the recommended 500 eV.", "neb_end_point": "The last end point is at least 1.882 eV higher than another geometry on the same side of the energy maximum, so the barrier from this end point is underestimated.", "lost_moment": "An atom or the cell lost its initial magnetic moment."}, "run_times": ["a first look at one charge, with several r²SCAN relaxations side by side, in our DFT code (81 atoms): 109 s on 16 vCPUs (AMD EPYC).", "a stretch of the search, which is many r²SCAN relaxations and elastic bands, in our DFT code, 3 runs (81 to 241 atoms): 2,800 to 6,615 s each on 16 vCPUs (AMD EPYC).", "r²SCAN single point, in our DFT code, 2 runs (81 atoms): 8 to 12 s each on 16 vCPUs (AMD EPYC).", "r²SCAN single point, at the higher cutoff and on the finer mesh, in our DFT code, 4 runs (241 atoms): 42 to 83 s each on 16 vCPUs (AMD EPYC, Intel Xeon).", "relaxations in r²SCAN and then in HSE06, in our DFT code (81 atoms): 57 s on 16 vCPUs (AMD EPYC).", "elastic bands in r²SCAN and then in HSE06, with their ends' relaxations, in our DFT code, 3 runs (81 atoms): 258 to 394 s each on 16 vCPUs (AMD EPYC).", "HSE06 single point, in our DFT code (81 atoms): 46 s on 16 vCPUs (AMD EPYC).", "r²SCAN single points that test a closed shell against spin-polarised states, in our DFT code (241 atoms): 208 s on 16 vCPUs (AMD EPYC).", "r²SCAN and HSE06 single points that test a closed shell against spin-polarised states, in our DFT code, 2 runs (81 atoms): 227 to 260 s each on 16 vCPUs (AMD EPYC)."]}